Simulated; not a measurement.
{"formula": "Ba2ReO5(OH)", "space_group": "Cm", "property": "refractive index and optical absorption", "method": {"name": "r²SCAN by independent particles, moved to HSE06's gap, without excitons, local fields, phonons or spin–orbit coupling", "program": "dft", "known_error": "In our tests on 54 crystals with direct gaps over 1.2 eV, it missed the refractive index measured below the gap by 3% on average, while Abbe numbers were about a quarter too high, and absorption near the edge was often only half the measured."}, "notes": ["If p, d or f levels of Re form a band edge, spin–orbit coupling mixes them, which can brighten a weak or forbidden transition, though not one that parity forbids, and can shrink the spread between polarisations.", "The onsets share the error of HSE06's gap. In our tests on 25 oxides of early transition metals to which it gave 2 to 4 eV, HSE06 missed the measured gap, mostly an edge of absorption, by 0.4 eV on average, and was usually too wide.", "Coordinates of k are in the reciprocal axes of the conventional cell.", "The remaining notes are on the crystal's structure and ground state.", "The gap in r²SCAN is typically 20 to 30% too narrow, by our tests."], "structure": {"cell": {"a": 8.04, "b": 8.718, "c": 5.599, "beta": 131.96}, "sites": [["Ba", "4b", 0, 0.2391, 0], ["Re", "2a", 0.4991, 0, 0.4942], ["O", "2a", 0.1814, 0, 0.4023], ["O", "2a", 0.2842, 0, 0.049], ["O", "2a", 0.6287, 0, 0.9136], ["O", "2a", 0.7441, 0, 0.552], ["O", "4b", 0.4669, 0.2115, 0.482], ["H", "2a", 0.1749, 0, 0.5687]], "relaxed_in": "r²SCAN", "starting_structure": "a calculated one from the Alexandria database"}, "values": {"refractive_index_at_long_wavelengths": 2.04, "electronic_permittivity": 4.18, "refractive_index_at_589_nm": 2.11, "refractive_index_at_589_nm_by_polarisation": {"at 10° from a": 1.98, "along b": 2.17, "nearly perpendicular to the ab plane": 2.18}, "birefringence_at_long_wavelengths": 0.169, "birefringence_at_589_nm": 0.2, "abbe_number": 22, "onset_of_direct_absorption_at_1_per_μm_eV": 4.2, "onset_above_band_gap_eV": 0.29, "onset_of_direct_absorption_at_10_per_μm_eV": 4.5, "direct_absorption_at_589_nm_per_μm": 0, "efficiency_of_an_ideal_solar_cell_0.5_μm_thick_by_direct_absorption_percent": 0.0}, "ground_state": {"method": "r²SCAN", "program": "dft", "energy_above_hull_meV_per_atom": 0, "magnetic_order": "none"}, "notes_on_the_results": {"notes": ["Every transition is moved up by 1.02 eV, which makes the least direct gap 4.01 eV, as in HSE06. The band gap in HSE06 is 3.91 eV, and without phonons nothing is absorbed between the two.", "The transition across r²SCAN's least direct gap, at the zone-boundary point k = (1, 0, −0.5), is weak: its Kane energy 2|p|²/m is 0.03 eV, as a mean over polarisations. The first transition at that point whose mean Kane energy is 1 eV or more lies 2.23 eV higher.", "Some polarisation reaches 1 per μm at 4.10 eV, and at 4.32 eV all of them do, a spread of 0.22 eV. The first polarisation lies nearly perpendicular to the ab plane and the last at 11° from a, 84° apart.", "Up to 11 eV, the mean ε₂, smoothed by 0.1 eV, has peaks of 8.1 at 5.5 eV, 3.1 at 6.3 eV and 4.6 at 8.8 eV."]}, "run_times": {"this_property": ["HSE06 single point (10 atoms, 4×4×4 k-mesh): 19 s on 16 vCPUs (Intel Xeon).", "r²SCAN single point with independent-particle optics (10 atoms, 5×5×5 k-mesh, 83 bands, k·p interpolation between the k-points): 79 s on 4 vCPUs (Intel Xeon).", "r²SCAN single point with independent-particle optics (10 atoms, 5×5×5 k-mesh, 1 k-point for the optics, 32 empty bands): 39 s on 4 vCPUs (Intel Xeon).", "Together these used 13 vCPU-minutes."]}}